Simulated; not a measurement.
{"formula": "Sm2CoScO6", "space_group": "P2_1/c", "property": "point defect", "of": {"defect": "Co vacancy"}, "method": {"name": "r²SCAN supercell at one k-point, searched from several starting structures in PBEsol, corrected for its size, and set against HSE06's band edges", "program": "VASP 6.6.1, with our DFT code for the band edges and the permittivity, and pydefect 0.10.1 for the correction"}, "notes": ["Charges from +1 to −3 were calculated, in a supercell of 80 atoms whose images lie 10.8 Å apart. There, at one mean-value k-point, away from Γ, VASP relaxed 32 defect structures with PBEsol, and then, with r²SCAN, the best at each charge that the defect held. A relaxation stops, often at its first step in the second functional, once it is predicted to gain under 4 meV more in the first or 8 meV in the second, and that gain is counted. One that runs out of steps may have up to 50 meV left. The size correction (after Kumagai and Oba) uses a static permittivity of 17.7 to 19.8 by axis.", "Aligned by the mean electrostatic potential, HSE06's valence-band top lies 1.56 eV below r²SCAN's, and its conduction-band bottom 0.74 eV above r²SCAN's, whose gap is 2.01 eV with the supercell's settings. The 4f electrons of Sm are held in the core, so any band edge, level or trapping that they would bring is left out. Unless it is said below, a deep level stays put while those edges move, so its depth changes by that edge's shift.", "The remaining notes are on the crystal's structure and ground state.", "Sm is calculated as trivalent, with its 4f electrons held in the core, so their moment and levels are left out. Its PAW file is pslibrary's, regenerated with an added f projector that was set by agreement with VASP.", "Sm's empty 4f level may really lie below the conduction band, and narrow the gap.", "The gap in r²SCAN is usually too narrow, unless a real 4f level lies inside it."], "caution": "Some of these results are doubtful; see the notes after them.", "structure": {"cell": {"a": 5.378, "b": 5.567, "c": 9.348, "beta": 124.58}, "sites": [["Sm", "4e", 0.2346, 0.0569, 0.7495], ["Co", "2a", 0, 0, 0], ["Sc", "2d", 0.5, 0, 0.5], ["O", "4e", 0.143, 0.2135, 0.4504], ["O", "4e", 0.2396, 0.6965, 0.4523], ["O", "4e", 0.3322, 0.0264, 0.2398]], "relaxed_in": "r²SCAN", "starting_structure": "a calculated one from the Alexandria database"}, "values": {"host_band_gap_eV": 4.3, "stable_charges": [1, -3], "further_charges_may_be_stable": true, "transition_levels": [{"charges": "+1/-3", "above_valence_band_eV": 0.98, "below_conduction_band_eV": 3.33}], "formation_energy_with_fermi_level_at_valence_band_top_eV": {"+1": 5.58, "-1": 7.65, "-3": 9.48}, "formation_energy_with_fermi_level_in_mid_gap_eV": 3.03, "growth_for_these_energies": {"favours_the_defect": "most", "chemical_potentials_from_elements_at_0_K_eV": {"Co": -1.89}, "in_equilibrium_with": ["the phases into which the crystal would decompose, in its place", "O₂ gas at 1000 K and 1 bar", "solid SmCoO₃ from the Materials Project", "solid Sm₂O₃ from the Materials Project"]}, "opposite_growth": {"chemical_potentials_from_elements_at_0_K_eV": {"Co": -0.36}, "in_equilibrium_with": ["the phases into which the crystal would decompose, in its place", "solid SmCoO₃ from the Materials Project", "solid Sm₂O₃ from the Materials Project", "solid Co₃O₄ from the Materials Project"], "adds_to_formation_energy_eV": 1.52}}, "ground_state": {"method": "r²SCAN", "program": "our DFT code", "energy_above_hull_meV_per_atom": 9, "magnetic_order_without_4f_moments": "none"}, "notes_on_the_results": {"notes": ["The level (+1/−3) is where those two charges cross, but the charge 0 may be stable between them, since its hole might trap itself in so polar a crystal, and no distortion that would trap it was calculated. The charge of +1 may not be stable at all, since the state at a charge of 0 may lie lower.", "At a charge of −3, its 6 nearest O (at first 1.93 Å away) move about 0.2 Å outwards. At a charge of +1, one O atom nearby moves 1.5 Å towards the site, and then has 2 O at 1.45 to 1.48 Å.", "At a charge of −1 it or the atoms near it can rearrange, but the best such structure that was found misses being stable by 0.12 eV where it comes nearest: its 6 nearest O (at first 1.93 Å away) move by up to 0.2 Å outwards and 0.2 Å inwards, and two O have formed a bond of 1.52 Å.", "These energies put the crystal 9 meV per atom above its competing phases of other formulas, which is within the functional's error, so it is taken as level with them, which narrows the chemical potentials' range or fixes them.", "The following capture's numbers are only for information, and aren't settled, since one of its two states is never stable. At a charge of −2 the defect can capture an electron from the conduction-band bottom, which frees 3.36 eV. The atoms then move, by 1.9 amu^½ Å in mass-weighted distance, and give 0.80 eV to phonons, so the emission peaks at 2.56 eV. Of that relaxation, 0.46 eV is the correction for the cell's size, mostly for the ions' polarisation beyond it. The motion and its forces are only those within the cell. By the forces that set off that motion, the phonons' mean energy is 78 meV, and so the Huang–Rhys factor is 10. That makes the band 0.59 eV wide at half its height in the cold, and 0.62 eV at 300 K. The two states' parabolas cross 2.1 eV up, which is the classical barrier to capture without light. Any error in HSE06's gap passes into these energies. This capture is at the level (−2/−3), 0.95 eV above the valence-band top and 3.36 eV below the conduction-band bottom. That isn't among the levels above, since the state at a charge of −2 misses being stable by 0.03 eV where it comes nearest. In that state the hole traps itself. 78% of its orbital is on one Co. The Co's 6 bonds to O, of 1.91 Å, shorten by between 0.02 and 0.06 Å.", "At a charge of +1 at least one starting structure didn't settle, or rearranged the whole cell, and is left out. At a charge of −1 or above, the vacancy's holes can bond the anions around it in many ways. So further starting structures brought those anions together, or moved one towards the empty site. The most promising new structures, if any, were also relaxed in r²SCAN, and count where it finds them clearly lower. A still lower one isn't ruled out.", "These further numbers aren't settled. By r²SCAN's own states, at +1, −1 and −3, without the trapped one, (+1/−3) lies 0.98 eV above the valence-band top. With a calculated band mass of 5.8 free-electron masses, a hydrogen-like model would bind the hole at a charge of 0 by roughly 0.23 eV, though it doesn't hold for so tight an orbit.", "With the Fermi level at the conduction-band bottom, Sc on Co's site and a distant vacancy of Sc together cost 1.7 eV less, so there this vacancy may turn into such a pair.", "With the Fermi level at the valence-band top, the formation energy is 8.54 eV at a charge of −2. By these runs that charge is never stable.", "O₂ is taken as no richer than at 1000 K and 1 bar, and all else is at 0 K. With the Fermi level less than 1.14 eV below the conduction-band bottom its energy is below zero, so it would form until it had pushed the Fermi level back.", "The level (+1/−3) lies inside r²SCAN's own valence band, and would leave the gap if it moved with that edge to HSE06's. Only the nearest neighbours are listed, so longer bonds may be left out. The host's Co may turn high-spin beside a defect, which wasn't sought, so lower states may have been missed. HSE06 may make the gap of a non-magnetic compound of Co far too wide, as it does pyrite's by over 1 eV, so levels may lie nearer one edge or both than is given. The edges' error also passes into the formation energies of charged states, and of those with a shallow or localised carrier."], "on_the_method": {"known_error": "This sort of defect wasn't checked systematically, but donors' levels deeper than 0.1 eV were 0.4 eV from measured ones on average, and anion vacancies' 0.6 eV; formation energies were 0.5 eV off for Schottky and Frenkel pairs, nearly all in halides, and a like calculation of neutral oxygen vacancies was 0.8 eV off."}}, "run_times": {"this_property": ["Our DFT code, r²SCAN single point (20 atoms, 36 k-points): 12 s on 4 vCPUs (Intel Xeon).", "Our DFT code, HSE06 single point with band energies (20 atoms, 54 k-points, bands at 3 k-points): 1.9 min on 16 vCPUs (AMD EPYC).", "Our DFT code, r²SCAN single point with band energies (20 atoms, 90 k-points, bands at 4 k-points): 24 s on 4 vCPUs (Intel Xeon).", "Our DFT code, r²SCAN DFPT Γ-point phonons, permittivity and Born charges with their ground state (20 atoms, 72 k-points, 288-point k-mesh for the field's response in a reduced basis): 17 min on 16 vCPUs (Intel Xeon).", "pydefect, finite-size charge corrections, 39 runs: 2 to 4 s each on 4 vCPUs (AMD EPYC), summing to 95 s.", "Its runs, timed or not, include those on the perfect crystal, and any on an element, but not those behind its hull of competing phases."]}}